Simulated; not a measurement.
{"formula": "BaNdNpO6", "space_group": "P-31c", "property": "band gap", "method": {"name": "HSE06, without phonons or spin–orbit coupling, but for the values that name the coupling", "program": "our DFT code", "known_error": "In our three tests on gaps that end in an empty f level, HSE06 without spin–orbit coupling lay 0 to 1.1 eV above the measured optical gap."}, "notes": ["Real 4f levels can lie within the gap, and absorb light below it.", "The remaining notes are on the crystal's structure and ground state.", "Nd is calculated as trivalent, with its 4f electrons held in the core, so their moment and levels are left out. Its PAW file is pslibrary's, regenerated with an added f projector that was set by agreement with VASP.", "The ground state's values with spin–orbit coupling are our DFT code's without it, plus the changes that VASP finds in r²SCAN, since our DFT code can't add it with our PAW files that hold 4f electrons in the core."], "caution": "The crystal's structure or ground state is in some doubt; see the notes after the results.", "values": {"band_gap_eV": 3.21, "gap_type": "direct", "valence_top_at": "M", "conduction_bottom_at": "M", "least_direct_gap_eV": 3.21, "band_gap_with_spin_orbit_eV": 2.84, "least_direct_gap_with_spin_orbit_eV": 2.84}, "structure": {"cell": {"a": 6.025, "c": 10.457}, "sites": [["Ba", "2b", 0, 0, 0], ["Nd", "2c", "1/3", "2/3", 0.25], ["Np", "2d", "2/3", "1/3", 0.25], ["O", "12i", 0.0425, 0.3955, 0.6457]], "relaxed_in": "r²SCAN", "starting_structure": "a calculated one from the Alexandria database"}, "ground_state": {"method": "r²SCAN", "program": "our DFT code", "energy_above_hull_meV_per_atom": 105, "band_gap_eV": 1.51, "band_gap_with_spin_orbit_eV": 1.14, "magnetic_order_without_4f_moments": "none"}, "notes_on_the_results": {"notes": ["The conduction bands are as low at Γ, to within 0.01 eV.", "The gap with spin–orbit coupling is HSE06's, less the 0.37 eV that the coupling takes from the gap in VASP's r²SCAN on this structure. That is only an estimate, and may be too wide, since VASP's band edges weren't searched for. The least direct gap with it is estimated in the same way. The coupling can't be added in our DFT code, since our PAW files with 4f electrons in the core are only scalar-relativistic.", "The remaining notes are on the crystal's structure and ground state.", "The ground state's band edges weren't searched for again with spin–orbit coupling, so its gap with that may be too wide."]}, "run_times": {"this_property": ["Our DFT code, HSE06 single point with band energies (18 atoms, 48 k-points, bands at 2 k-points): 2.3 min on 16 vCPUs (Intel Xeon)."]}}